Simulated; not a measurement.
{"formula": "DyRhIn5", "space_group": "P4/mmm", "property": "Bader charges", "method": {"name": "r²SCAN, with Bader's analysis of the density", "program": "our DFT code", "known_error": "In our tests on ten compounds of lanthanides with 4f in the core, our DFT code's charge on the lanthanide was 0.03 to 0.08 e higher than VASP's, and no other element's differed by more."}, "notes": ["Sites are numbered by element in the order of the structure's list, and are given only where an element's atoms differ by 0.05 e or more.", "A Bader charge is not an oxidation state: in a salt it's usually smaller, and in an alloy it also counts how the atoms share the space.", "Our own script averages the atoms' charges, and gives any maximum of the density on a bond between two like atoms of a non-metal or metalloid to those atoms.", "Electrons between the atoms, as in an electride, count as an atom's unless the density has a maximum there.", "The remaining notes are on the crystal's structure and ground state.", "Dy is calculated as trivalent, with its 4f electrons held in the core, so their moment and levels are left out. Its PAW file is pslibrary's, regenerated with an added f projector that was set by agreement with VASP."], "structure": {"cell": {"a": 4.623, "c": 7.429}, "sites": [["Dy", "1a", 0, 0, 0], ["Rh", "1b", 0, 0, 0.5], ["In", "1c", 0.5, 0.5, 0], ["In", "4i", 0, 0.5, 0.301]], "relaxed_in": "r²SCAN", "starting_structure": "a calculated one from the Materials Project"}, "values": {"mean_charges_e": {"Dy": 1.36, "Rh": -0.99, "In": -0.08}, "charges_of_unlike_sites_e": {"In1": -0.49, "In2": 0.03}, "mean_basin_volumes_Å3": {"Dy": 18.1, "Rh": 21.3, "In": 23.9}}, "ground_state": {"method": "r²SCAN", "program": "our DFT code", "energy_above_hull_meV_per_atom": 0, "magnetic_order_without_4f_moments": "none"}, "run_times": {"this_property": ["Our DFT code, r²SCAN single point with Bader charges (7 atoms, 576 k-points): 26 s on 4 vCPUs (AMD EPYC)."]}}